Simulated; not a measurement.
{"formula": "Ba2Fe2OS2F2", "space_group": "I4/mmm", "property": "electric field gradients and quadrupole couplings", "method": {"name": "r²SCAN", "program": "dft", "known_error": "In our tests on 74 crystals, none a known magnet or with a U, 83 quadrupole couplings lay typically 10% from the measured ones, but small ones can be far off, and in four salts with nearly degenerate d orbitals Fe's Mössbauer splittings were mostly 1.6 to 3 times too large."}, "notes": ["The gradients are for atoms at rest. Vzz is the tensor's principal value of largest size. A coupling is the size of eQVzz/h, for the isotope's tabulated quadrupole moment Q (Stone, IAEA, INDC(NDS)-0833, 2021).", "The remaining notes are on the crystal's structure and ground state.", "r²SCAN can choose the wrong magnetic order, or give one to a crystal that really has none.", "r²SCAN puts the magnetic metals Cr, Fe and Co too low in energy beside many of their compounds, so this crystal's energy above the hull may be too high."], "caution": "The crystal's structure or ground state is in some doubt; see the notes after the results.", "values": {"sites": {"Ba": {"Vzz_1e21_V_per_m2": -3.68, "asymmetry": 0.02, "isotope": "137Ba", "quadrupole_coupling_size_MHz": 21.0, "highest_NQR_line_MHz": 10.5}, "Fe": {"Vzz_1e21_V_per_m2": 9.71, "asymmetry": 0.03}, "O": {"Vzz_1e21_V_per_m2": -4.73, "asymmetry": 0.08, "Vzz_axis": "along c", "isotope": "17O", "quadrupole_coupling_size_MHz": 2.93, "highest_NQR_line_MHz": 0.877}, "S": {"Vzz_1e21_V_per_m2": -2.72, "asymmetry": 0.0, "isotope": "33S", "quadrupole_coupling_size_MHz": 4.57, "highest_NQR_line_MHz": 2.29}, "F": {"Vzz_1e21_V_per_m2": 1.46, "asymmetry": 0.0}}}, "structure": {"cell": {"a": 4.106, "c": 19.222}, "sites": [["Ba", "4e", 0, 0, 0.1659], ["Fe", "4c", 0, 0.5, 0], ["O", "2a", 0, 0, 0], ["S", "4e", 0, 0, 0.4147], ["F", "4d", 0, 0.5, 0.25]], "relaxed_in": "r²SCAN", "starting_structure": "a measured one from the Crystallography Open Database"}, "ground_state": {"method": "r²SCAN", "program": "dft", "energy_above_hull_meV_per_atom": 39, "magnetic_order": "antiferromagnetic"}, "notes_on_the_results": {"notes": ["By Löwdin's projections, O's p orbital along the axis of Vzz holds 1.78 electrons, and the two across it 1.70 each on average. These counts move charge from anions to cations, so they compare only between sites with like neighbours, and to about 0.03 electron. In our tests an imbalance of under 0.2 electron followed the gradient poorly.", "The gradients are those of the magnetic state, whose order, uneven filling of the orbitals or slight distortion can give a site a gradient or an asymmetry that the structure's symmetry forbids. Where it makes a site's atoms differ, the largest is given. Vzz runs from −2.72 to −1.79 at S. An NQR line leaves out the hyperfine field of that order, which would split it.", "The remaining notes are on the crystal's structure and ground state.", "Without a U, the gap in r²SCAN of a compound with moments on an open d shell can be several times too narrow."]}, "run_times": {"this_property": ["r²SCAN single point with electric field gradients (36 atoms, 98 k-points, spin-polarised): 97 s on 16 vCPUs (AMD EPYC).", "r²SCAN single point (36 atoms, 98 k-points, spin-polarised): 2.3 min on 16 vCPUs (AMD EPYC).", "Together these used 62 vCPU-minutes."]}}